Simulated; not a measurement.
{"formula": "LiNiO2", "space_group": "C2/m", "property": "band gap", "method": {"name": "HSE06, without phonons or spin–orbit coupling", "program": "dft", "known_error": "In our tests on 44 magnetic insulators of 3d metals, HSE06 missed the measured gap, mostly an edge of absorption, by 0.7 eV on average, and was usually too wide."}, "notes": ["Whether the gap is direct is judged in the zone of the magnetic cell, which is twice as large as the crystal's primitive cell and folds its bands.", "HSE06 can hold up moments and open a false gap in a compound that is really a metal, as many with one d electron or a mixed valence are.", "The remaining notes are on the crystal's structure and ground state.", "r²SCAN+U can choose the wrong magnetic order, or give one to a crystal that really has none.", "With a U, an order of the d orbitals can distort a crystal far more than it really does."], "structure": {"cell": {"a": 5.126, "b": 2.774, "c": 5.091, "beta": 112.36}, "sites": [["Li", "2a", 0, 0, 0], ["Ni", "2d", 0, 0.5, 0.5], ["O", "4i", 0.2259, 0, 0.7264]], "relaxed_in": "r²SCAN+U (U = 2.4 eV on Ni)", "starting_structure": "a calculated one from the Materials Project"}, "values": {"band_gap_eV": 2.15, "gap_type": "indirect", "least_direct_gap_eV": 2.6, "sizes_of_the_largest_moments_within_atomic_spheres_μB": {"Ni": 0.89, "O": 0.12}}, "measured": ["Measured on LiNiO2 (R-3m): band gap 0.4 eV (powder)."], "ground_state": {"method": "r²SCAN+U", "program": "dft", "energy_above_hull_meV_per_atom": 6, "band_gap_eV": 0.58, "magnetic_order": "antiferromagnetic"}, "notes_on_the_results": {"notes": ["The remaining notes are on the crystal's structure and ground state.", "The crystal's relaxation began in space group R-3m with 4 atoms in the primitive cell, and didn't keep that symmetry."]}, "run_times": {"this_property": ["HSE06 single point with band energies (8 atoms, 96 k-points, bands at 6 k-points, spin-polarised): 16 s on 16 vCPUs (AMD EPYC)."]}}